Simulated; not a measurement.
{"formula": "SrPt2P", "space_group": "P6_222", "property": "orbital make-up of the electronic states", "method": {"name": "r²SCAN, with Löwdin's projections of the states", "program": "our DFT code", "known_error": "In our tests on 61 crystals, our DFT code and VASP agreed within 0.05 eV on a centre and 1 point on a share nine times in ten, but another choice of orbitals often changes a share by 10 to 60% of itself, and typically moves a centre by 0.1 eV, or by 0.3 for an early metal's d and 0.7 for a metal's p."}, "notes": ["Our DFT code projects the states on free atoms' orbitals, made orthogonal by Löwdin's method, and our own script averages over energy, so counts and shares are approximate.", "A shell's centre is the mean energy of the middle 80% of its filled states, over all its element's atoms, and its marks are the means around their 10% and 90% points. Its count includes its share of the bonds, so a formally empty shell has one too.", "Energies are from the Fermi level, and states are counted down to −12 eV, or −17 for P 3p. A shell may have gaps between its marks, so its centre is a mean and needn't be a level. Weight in a distant band can pull a mark far out, and the centre too.", "Densities of states are of both spins, and are converged to about 5%, except beside narrow peaks and in dips. Those at the Fermi level are averaged over about 0.1 eV, so beside a steep edge they take in its tail.", "The rest of the states lies in shells that aren't named, such as most elements' outer s, or in no orbital, as between the atoms. Most metals' empty p shells aren't projected on, so their neighbours' counts and shares take in part of that weight.", "The empty d shell of Sr is projected on for the shares, and not for the counts.", "The d shell of Sr is wide enough to take in part of the neighbours' states, so its weight at the Fermi level can be too high.", "These states are calculated without spin–orbit coupling, which would split Pt 5d."], "values": {"filled_shells": {"Pt 5d": {"electrons_per_atom": 9.0, "centre_eV": -3.8, "lower_mark_eV": -6.0, "upper_mark_eV": -2.1}, "P 3p": {"electrons_per_atom": 3.8, "centre_eV": -5.01, "lower_mark_eV": -7.5, "upper_mark_eV": -1.0}}, "states_at_the_fermi_level_per_eV_per_atom": 0.41, "mean_states_per_eV_per_atom_in_ranges_from_the_fermi_level": {"−1.5 to 0 eV": 0.36, "−0.3 to 0 eV": 0.44, "0 to 0.3 eV": 0.3, "0 to 1.5 eV": 0.34}, "shares_at_the_fermi_level_percent": {"Pt 5d": 42, "P 3p": 27, "Sr 4d": 15, "the rest": 17}, "states_at_the_fermi_level_per_eV_per_atom_of_its_element": {"Sr 4d": 0.24, "Pt 5d": 0.34, "P 3p": 0.44}}, "structure": {"cell": {"a": 6.071, "c": 7.462}, "sites": [["Sr", "3c", 0.5, 0, 0], ["Pt", "6i", 0.1341, 0.2682, 0], ["P", "3d", 0.5, 0, 0.5]], "relaxed_in": "r²SCAN", "starting_structure": "a calculated one, made by putting other elements into a structure from the Materials Project or the Crystallography Open Database and relaxing it with the learned potential PET-OMat"}, "ground_state": {"method": "r²SCAN", "program": "our DFT code", "energy_above_hull_meV_per_atom": 4, "magnetic_order": "none"}, "notes_on_the_results": {"notes": ["Within 1.5 eV of the Fermi level the density of states, per eV and atom and averaged over about 0.1 eV, is highest (0.48) at −0.10 eV. It stays above half of that from −1.13 to +0.78 eV. Within 1.5 eV of the Fermi level it is lowest (0.22) at −1.20 eV."]}, "run_times": {"this_property": ["Our DFT code, r²SCAN single point with density of states, 2 runs (12 atoms, 245 k-points, 1,521-point k-mesh for the density of states): 29 to 34 s each on 16 vCPUs (AMD EPYC).", "Of these, the runs added for the analysis of the shells (methods run: r²SCAN) used 9.1 vCPU-minutes.", "Of these, the runs added for the analysis of the Fermi level (methods run: r²SCAN) used 7.7 vCPU-minutes.", "A calculation may also rest on runs that weren't added for it."]}}